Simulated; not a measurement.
{"property": "capture of carriers at a defect's level", "host": "silicon", "formula": "Si", "space_group": "Fd-3m", "defect": "Au on a site of Si next to B on a site of Si", "symbol": "Au_Si–B_Si", "level": "(+1/0)", "series": ["Capture at the levels of Au_Si–B_Si in silicon", "Capture at the (+1/0) level of Au_Si in silicon, alone and with a neighbouring defect", "Capture at the (+1/0) level of B_Si in silicon, alone and with a neighbouring defect"], "method": "Every value is calculated by DFT, and not measured, in our plane-wave PAW DFT code. Each is under its method's name: the screened hybrid HSE06; DD-r²SCAN, which is r²SCAN with a share of 1/ε∞ = 0.089 of unscreened exact exchange; the middle-range hybrid HISS; or plain r²SCAN, whose gap is too narrow. The cell has 216 sites, on r²SCAN's lattice, with a shifted 2×2×2 k-mesh and smooth cutoffs centred on 330 eV (HSE06 and HISS) and 420 eV (DD-r²SCAN and r²SCAN). Each charge's start came from a search of many sites, shapes and spins in r²SCAN and HSE06, on an earlier build. HSE06 relaxed those starts. To find two states that a downhill path joins, one charge's structure is then given the other charge and relaxed. Each method relaxed both states at those spins, and followed each along the line through the minima, with closed shells kept unpolarised. Lower electronic states were searched for at both minima's structures, and not at the other points. The points take a looser SCF tolerance than the default, which moved a test's energy by under 0.2 meV. Where the carrier leaves its orbital on the defect, the difference of the two curves is extended as a straight line. Levels have Kumagai and Oba's correction (Phys. Rev. B 89, 195205), and count from that method's own band edges. Cross-sections follow Alkauskas, Yan and Van de Walle (Phys. Rev. B 90, 075202), on each method's anharmonic curves. All take HSE06's electron–phonon coupling with the bands within 26 meV of the edge, uncorrected for the cell's charge, and a point charge's Sommerfeld factor at HSE06's harmonic mean mass. That analysis is by our own code. There is no spin–orbit coupling, dispersion term, vibrational entropy or narrowing of the gap by vibrations.", "lab_check": {"result": "This kind missed most of the marks that were set before it was compared with measurements. Only its levels passed. The figures are HSE06's, mostly for Si, Ge and GaN, and no gate oxide or silicon nitride was checked.", "levels": "Passed in HSE06 and DD-r²SCAN, and missed in the other two. 55 of 57 were found, and missed by 0.13 eV on average (10% of the gap), and by up to 0.67. DD-r²SCAN's missed by 0.13, HISS's by 0.18 and r²SCAN's by 0.28. Differences within a host missed by 0.14 eV, which is 90% of their mean size, though those over 0.2 eV had the right sign in 93% of pairs. The only three in oxides (Ga₂O₃ and ZnO) were all about 0.4 eV too shallow (34 to 71% of their depth). HSE06's gaps of GaN and AlN are 8% too narrow, and the other hybrids' 5 to 16% too wide. Oxides' gaps may be further off.", "relaxation_energies": "Missed. 20 were too large by 0.17 eV on average (53% of the measured mean), as an offset and not a factor, and the other hybrids' were larger still. In GaN about 0.07 eV of that comes from how the measured ones are defined. Changes within a host were good to 28%, and those over 0.1 eV had the right sign in 96% of pairs. Ten phonon energies were 37% too low, largely as they leave out the ions beyond the cell.", "light": "Missed. All 16 energies were too low, by 0.45 eV on average (17%; DD-r²SCAN's missed by 12% and HISS's by 11%) and by up to 1.3 in ZnO, though changes over 0.2 eV within a host all had the right sign. Ten widths in GaN were within 11% on average, but their order was unreliable.", "cross_sections": "Missed badly. 30 of 44 got a value. The 16 that release under three times their relaxation energy were off by a median factor of 10, and by up to 10⁵. The other 14 were off by a median factor of about 6,000, and by up to 10¹⁰ or more, nearly all too low, as were all 7 at attractive centres.", "barriers": "Missed. The cross-sections' own had a value for only 11, which missed by 0.02 eV on average, or as much as their size. Of the 16 classical barriers on the curves, 8 were under 0.1 eV, and the rest were 0.12 to 2.3 eV. So a high barrier or a small cross-section here doesn't show that the real capture is slow."}, "known_error": "A random sample, of 69 levels of 25 defects, was repeated in HSE06 in a cell about twice as large, at one k-point. In gaps over 2 eV the levels moved by 0.3% of the gap on average, the relaxation energies by 1.5% of their mean and the barriers by 5% of theirs. In narrower gaps those were 1.3%, 7% and 27%, the last mostly in a few cases. Cross-sections typically moved under twofold, but at worst by over 10⁵ (in Ge). By the later, fuller set of those repeats, about one in nine distances between the minima, and one in seven Huang–Rhys factors, moved by 10% or more. Searching 26 crossings in all coordinates changed their barriers by about 20% of their mean, and lowered 5 by over 0.1 eV. In a small cell, VASP's HSE06 repeated 172 sums of the two relaxation energies to 0.3% of their mean in the wider gaps, and to 0.5% in the narrower. In one more it ended in another electronic state, and was 55% higher. A barrier that rests on an extended curve is rough. Searching 61 defects again, with three times the random moves, found a lower state at 7 of their 183 stable charges (4%).", "definitions": "Q is the mass-weighted distance along the straight line from the higher charge's minimum (x = 0) to the lower's (x = 1). A charge's relaxation energy is its energy at the other's structure above its own minimum. Its phonon energy is from the cell's curvature along Q about that minimum, and its Huang–Rhys factor counts the phonons in its relaxation. A barrier on the curves is the least classical energy at which the two states meet, with the carrier at its band's edge. Tunnelling or a crossing off the line can make a real activation energy far lower, and a repulsive centre's field adds to it. Marcus's is (released − λ)²/4λ, for the mean relaxation energy λ, where the two are within twofold. A capture is inverted if it releases more than the final charge's relaxation energy. Light's energies are vertical ones, between the level and that band's edge. They're given where they lie in the gap and both charges keep the carrier on the defect, and don't show that it glows. A width is at half height, for a Gaussian. It takes one vibration along the line for all those in the cell, and so is narrower than they would give wherever soft and stiff ones both take part. A cross-section is for direct capture by many phonons alone, into one final structure, and is the coefficient over √(3kT/m), with the density-of-states mass. It leaves out capture through excited or hydrogen-like states, other vibrations, Auger capture and light, so a real one can be far larger. The carrier is taken to be in its band, though many oxides trap holes by themselves. A host's atom between the sites, with an empty site beside it, has sometimes just swung aside by about 1 Å, with its bonds whole. A small v is a vacancy.", "notes_with_values_in_HSE06_unless_they_name_another_method": ["Some of these results are doubtful; see the notes after them."], "band_gap_eV": {"HSE06": 1.14, "DD-r²SCAN": 1.15, "HISS": 1.42, "r²SCAN": 0.77}, "level_above_valence_band_eV": {"HSE06": 0.26, "DD-r²SCAN": 0.24, "HISS": 0.32, "r²SCAN": 0.14}, "distance_between_the_minima_u½Å": {"HSE06": 1.36, "DD-r²SCAN": 1.26, "HISS": 1.43, "r²SCAN": 0.9}, "longest_move_of_an_atom_Å": {"HSE06": 0.08, "DD-r²SCAN": 0.07, "HISS": 0.08, "r²SCAN": 0.05}, "states": [{"charge": 1, "net_spin_μB": 1, "structure_in_HSE06": "One B lies on a 4-fold site of Si, with 3 Si at 2.06 Å and 1 Au at 2.22 Å. One Au lies 0.41 Å from a 4-fold site of Si, with 1 B at 2.22 Å and 3 Si at 2.51 to 2.52 Å. Those two atoms are 2.22 Å apart.", "relaxation_energy_eV": {"HSE06": 0.09, "DD-r²SCAN": 0.08, "HISS": 0.11, "r²SCAN": 0.03}, "phonon_energy_meV": {"HSE06": 20, "DD-r²SCAN": 20, "HISS": 21, "r²SCAN": 20}, "Huang_Rhys_factor": {"HSE06": 4.4, "DD-r²SCAN": 3.8, "HISS": 5.1, "r²SCAN": 1.7}}, {"charge": 0, "net_spin_μB": 2, "structure_in_HSE06": "One B lies on a 4-fold site of Si, with 3 Si at 2.04 to 2.05 Å and 1 Au at 2.26 Å. One Au lies 0.37 Å from a 4-fold site of Si, with 1 B at 2.26 Å and 3 Si at 2.48 to 2.50 Å. Those two atoms are 2.26 Å apart.", "relaxation_energy_eV": {"HSE06": 0.09, "DD-r²SCAN": 0.08, "HISS": 0.11, "r²SCAN": 0.03}, "phonon_energy_meV": {"HSE06": 20, "DD-r²SCAN": 21, "HISS": 21, "r²SCAN": 20}, "Huang_Rhys_factor": {"HSE06": 4.4, "DD-r²SCAN": 3.9, "HISS": 5.1, "r²SCAN": 1.6}}], "electron_capture": {"reaction": "Au_Si–B_Si(+1) + e⁻ → Au_Si–B_Si(0)", "centre": "attractive", "energy_released_eV": {"HSE06": 0.88, "DD-r²SCAN": 0.91, "HISS": 1.1, "r²SCAN": 0.64}, "barrier_rests_on_an_extended_curve_in": "HSE06, DD-r²SCAN, HISS and r²SCAN", "barrier_on_the_curves_eV": {"HSE06": 1.8, "DD-r²SCAN": 2.23, "HISS": 2.3, "r²SCAN": "over 2.5"}, "Marcus's_barrier_eV": {"HSE06": 1.76, "DD-r²SCAN": 2.19, "HISS": 2.27, "r²SCAN": "over 2.5"}, "emitted_light_eV": {"HSE06": 0.79, "DD-r²SCAN": 0.83, "HISS": 0.99, "r²SCAN": 0.61}, "its_width_at_0_K_eV": {"HSE06": 0.1, "DD-r²SCAN": 0.09, "HISS": 0.11}, "absorbed_light_that_frees_the_carrier_eV": {"HSE06": 0.97, "DD-r²SCAN": 0.98, "HISS": 1.2, "r²SCAN": 0.67}, "doubts_on_the_cross_section": "In HSE06 the capture releases over three times its relaxation energy, where one vibration gives far too little, and other routes usually take over. An attractive centre often captures much faster through its hydrogen-like states.", "direct_multiphonon_cross_section_at_300_K_cm²": {"HSE06": "under 1e-24", "DD-r²SCAN": "under 1e-24", "HISS": "under 1e-24", "r²SCAN": "under 1e-24"}, "in_HSE06": {"coupling_eV_per_u½Å": 0.0035, "coupling_taken_at": "Au_Si–B_Si(+1)", "Sommerfeld_factor_at_300_K": 7.4}}, "hole_capture": {"reaction": "Au_Si–B_Si(0) + h⁺ → Au_Si–B_Si(+1)", "centre": "neutral", "energy_released_eV": {"HSE06": 0.26, "DD-r²SCAN": 0.24, "HISS": 0.32, "r²SCAN": 0.14}, "barrier_rests_on_an_extended_curve_in": "HSE06, DD-r²SCAN and HISS", "barrier_on_the_curves_eV": {"HSE06": 0.09, "DD-r²SCAN": 0.1, "HISS": 0.11, "r²SCAN": "not found, as the level stops moving"}, "Marcus's_barrier_eV": {"HSE06": 0.08, "DD-r²SCAN": 0.09, "HISS": 0.11, "r²SCAN": 0.08}, "emitted_light_eV": {"HSE06": 0.17, "DD-r²SCAN": 0.17, "HISS": 0.22, "r²SCAN": 0.1}, "its_width_at_0_K_eV": {"HSE06": 0.1, "DD-r²SCAN": 0.09, "HISS": 0.11, "r²SCAN": 0.05}, "absorbed_light_that_frees_the_carrier_eV": {"HSE06": 0.35, "DD-r²SCAN": 0.32, "HISS": 0.43, "r²SCAN": 0.17}, "direct_multiphonon_cross_section_at_300_K_cm²": {"HSE06": 2.4e-15, "DD-r²SCAN": 1.8e-15, "HISS": 1.1e-15}, "its_range_among_the_hybrids_in_decades": 0.3, "in_HSE06": {"coupling_eV_per_u½Å": 0.02, "coupling_taken_at": "Au_Si–B_Si(+1)", "Sommerfeld_factor_at_300_K": 1.0, "coefficient_at_300_K_cm³_per_s": 3.7e-08, "cross_section_cm²": {"150 K": 9.1e-16, "450 K": 3.7e-15}, "its_activation_energy_near_300_K_eV": 0.03}}, "agreement_between_methods": {"the_level_lies": {"in the gap's lower half": "HSE06, DD-r²SCAN, HISS and r²SCAN"}, "the_lower_barrier_on_the_curves_is": {"the hole's": "HSE06, DD-r²SCAN and HISS"}, "the_electron's_capture_is": {"inverted": "HSE06, DD-r²SCAN, HISS and r²SCAN"}, "the_hole's_capture_is": {"inverted": "HSE06, DD-r²SCAN, HISS and r²SCAN"}, "range_of_λ_among_the_hybrids_as_percent_of_its_mean": 32}, "atoms_in_HSE06": {"orbital_that_takes_the_carrier": "By Löwdin's projections at x = 0.5 and one k-point, which can make like atoms differ, it has 26% on Si4 (mostly p), 10% on Au1 (mostly d), 9% on Si5 (mostly p) and 8% on Si6 (mostly p), and 13% on the half of the atoms that is furthest from the defect.", "bonds_and_near_distances_that_change_most_Å_from_+1_to_0": ["B1–Au1 2.222 → 2.263", "Si6–Au1 2.515 → 2.475", "Si5–Au1 2.514 → 2.476", "Si8–Si11 2.389 → 2.361", "Si10–Si7 2.389 → 2.363", "Si9–Si5 2.371 → 2.346"], "columns": "atom | place at x = 0, in Å from the defect's middle | move to x = 1, in Å | moments at x = 0 and 1, in μB", "nearest_atoms": ["B1 | -0.64 -0.64 0.64 | 0.01 0.00 0.00 | 0.20 0.23", "Au1 | 0.64 0.64 -0.64 | 0.02 0.03 -0.03 | 0.17 0.37", "Si1 | 0.72 -1.73 1.73 | 0.00 0.01 0.00 | 0.04 0.06", "Si2 | -1.73 -1.73 -0.72 | 0.00 0.02 0.00 | 0.04 0.04", "Si3 | -1.73 0.72 1.73 | 0.00 0.00 -0.02 | 0.04 0.04", "Si4 | -0.43 2.25 -2.25 | -0.06 -0.01 0.00 | 0.04 0.24", "Si5 | 2.25 2.25 0.44 | 0.03 -0.07 0.00 | 0.04 0.10", "Si6 | 2.25 -0.44 -2.25 | 0.03 0.01 0.07 | 0.04 0.09", "Si7 | -1.82 3.56 -0.84 | -0.03 0.02 -0.04 | 0.00 0.03", "Si8 | -1.82 0.84 -3.56 | -0.04 0.04 -0.03 | 0.00 0.04", "Si9 | 3.56 0.84 1.82 | 0.04 0.00 0.03 | 0.00 0.03", "Si10 | -3.19 4.94 -2.24 | -0.03 0.02 0.00 | 0.00 0.03", "Si11 | -3.19 2.24 -4.94 | -0.03 0.00 -0.02 | 0.00 0.03"]}, "curves_in_HSE06": {"columns": "x | Q in u½Å | the cell's energy in eV above its own minimum, of Au_Si–B_Si(+1) | of Au_Si–B_Si(0). Brackets mark a point that the curve leaves out, as one charge's electrons are changing their state there or before it, and a dash one that wasn't obtained.", "points": ["-5.37 | -7.29 | 2.590 | –", "-3.91 | -5.31 | 1.394 | –", "-2.55 | -3.47 | 0.598 | –", "-1.24 | -1.69 | 0.142 | (0.236)", "0.00 | 0.00 | 0.000 | 0.090", "0.25 | 0.34 | 0.006 | 0.051", "0.50 | 0.68 | 0.023 | 0.022", "0.75 | 1.02 | 0.050 | 0.006", "1.00 | 1.36 | 0.089 | 0.000", "2.24 | 3.04 | (0.252) | 0.141", "3.56 | 4.83 | – | 0.597", "4.93 | 6.70 | – | 1.373", "6.58 | 8.93 | – | 2.519"]}, "host_crystal": {"primitive_cell_Å": ["0.0000 2.7221 -2.7221", "-2.7221 -2.7221 0.0000", "0.0000 2.7221 2.7221"], "supercell_matrix": [[-3, -6, -3], [-3, 0, 3], [-3, 0, -3]], "nearest_image_Å": 16.3, "means_over_directions_in_HSE06": {"optical_permittivity": 11.22, "static_permittivity": 11.2}, "masses_of_one_band_and_valley_in_HSE06": {"electron": {"density_of_states": 0.32, "harmonic_mean": 0.26}, "hole": {"density_of_states": 0.57, "harmonic_mean": 0.22}}}, "notes_on_the_results": {"notes_with_values_in_HSE06_unless_they_name_another_method": ["Au_Si–B_Si(0) has parallel spins that are shared among several atoms, which a hybrid's single determinant may favour too much.", "In the search for starts Au_Si–B_Si(0) had another spin within 0.1 eV, so its spin is undecided.", "In r²SCAN the level stops moving along the line before it reaches the valence band. An excited state, which an extended curve may follow, or other motions could still take it there, so this doesn't show that holes are captured slowly.", "In r²SCAN the curves leave out one or more points at or between the minima, from where the energy or slope breaks from their trend, so barriers beyond that are less sure."]}, "run_times": ["HSE06 relaxation and search for lower electronic states in our DFT code, 3 runs (216 atoms): 38 to 85 s each on one H100.", "HSE06 in our DFT code: both charges' relaxations, the points of both curves, and the searches for lower electronic states (216 atoms): 352 s on one H100.", "HSE06 relaxation of the perfect supercell, and band edges in the primitive cell, in our DFT code (216 atoms): 14 s on one H100.", "HSE06 electron–phonon couplings with the band edges in our DFT code (216 atoms): 174 s on one H100.", "DD-r²SCAN in our DFT code: both charges' relaxations, the points of both curves, and the searches for lower electronic states (216 atoms): 733 s on one H100.", "DD-r²SCAN relaxation of the perfect supercell, and band edges in the primitive cell, in our DFT code (216 atoms): 18 s on one H100.", "HISS in our DFT code: both charges' relaxations, the points of both curves, and the searches for lower electronic states (216 atoms): 424 s on one H100.", "HISS relaxation of the perfect supercell, and band edges in the primitive cell, in our DFT code (216 atoms): 37 s on one H200.", "r²SCAN in our DFT code: both charges' relaxations, the points of both curves, and the searches for lower electronic states (216 atoms): 5,033 s on 32 vCPUs (AMD EPYC 9755).", "r²SCAN relaxation of the perfect supercell, and band edges in the primitive cell, in our DFT code (216 atoms): 38 s on 32 vCPUs (AMD EPYC)."]}